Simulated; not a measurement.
{"formula": "LaCu2Zn9", "space_group": "I4_1/amd", "property": "optical response and colour of a metal", "method": {"name": "r²SCAN", "program": "dft", "known_error": "In our tests on 21 metals, its reflectance near 633 nm missed the measured one by 4 percentage points in the median, but by 19 to 28 in copper, TiN and AuAl₂, and in an earlier test by 38 in VN."}, "notes": ["The spectrum is that of independent particles, without local fields or spin–orbit coupling. The free electrons' damping isn't calculated, but taken as 0.1 eV. The transitions between bands are smeared by 0.1 eV, and their lifetimes, which would smooth peaks and dips, are left out.", "A reflectance is a flat surface's at normal incidence, and the colour is that of its mirror reflection in daylight. They and ε are means over polarisations. The film is free-standing and has that mean ε, and the sunlight is AM1.5G. The sphere is far smaller than the wavelength, and a value for a range is a mean over photon energy.", "r²SCAN misplaces the f levels of La, so the transitions from or to them are unreliable.", "The lowest plasmon is taken as the first energy at which ε₁ rises through zero with an ε₂ under 2, or under 5 if that zero is sharp. The strongest peak of energy loss can lie far higher. Over 8 eV ε₁ often grazes zero, so the plasmon can be many eV wide, and another zero could have counted. Its energy hasn't been tested against measurement."], "values": {"unscreened_plasma_energy_of_free_electrons_eV": 3.78, "least_unscreened_plasma_energy_over_polarisations_eV": 3.2, "polarisation_of_plasmon_and_onset": "across c", "lowest_plasmon_eV": 12.45, "interband_onset_eV": null, "reflectance_percent": {"450 nm": 64, "550 nm": 68, "633 nm": 65, "650 nm": 65}, "permittivity_at_633_nm": {"ε1": -8.7, "ε2": 32}, "interband_ε2": {"0.5 eV": 73, "0.75 eV": 52, "1 eV": 50, "1.25 eV": 47, "1.5 eV": 41, "2 eV": 31, "3 eV": 13, "5 eV": 6.3}, "plasmonic_quality_−ε1/ε2_at_633_nm": 0.27, "colour_CIELAB": {"L*": 86, "a*": -3, "b*": 2, "C*": 3}, "sunlight_absorbed_by_an_opaque_piece_percent": 34, "daylight_through_a_10_nm_film_percent": 14, "width_of_hyperbolic_range_eV": 0.0, "absorption_of_a_small_sphere_in_water_um2_per_um3": {"400 to 700 nm": 12, "700 to 1350 nm": 3.4}, "mean_interband_ε2_from_800_to_2500_nm": 50}, "structure": {"origin_choice": 2, "cell": {"a": 10.454, "c": 6.702}, "sites": [["La", "4a", 0, 0.75, 0.125], ["Cu", "8d", 0, 0, 0.5], ["Zn", "4b", 0, 0.25, 0.375], ["Zn", "32i", 0.1229, 0.045, 0.1872]], "relaxed_in": "r²SCAN", "starting_structure": "a calculated one from the Alexandria database"}, "ground_state": {"method": "r²SCAN", "program": "dft", "energy_above_hull_meV_per_atom": 0, "magnetic_order": "none"}, "notes_on_the_results": {"notes": ["The free electrons' plasma energy is 3.78 eV (4.0 across c and 3.2 along c). The plasmon is given for light polarised across c, where the crystal conducts best. With the transitions between bands, the lowest plasmon lies at 12.45 eV, where that polarisation's ε₁ rises through zero and ε₂, with the free electrons' part, is 0.89.", "For light polarised across c, the ε₂ of the transitions between bands is already over 1 at 0.3 eV, the lowest energy that is looked at, so no onset is given. A clear window, in which it stays under 1 just above the plasmon, is looked for only where the plasmon lies under 5 eV.", "At 633 nm, by axis, ε is −2.8 + 30i across c and −20 + 37i along c. Depending on the polarisation, it reflects 61% across c and 74% along c, a contrast of 12 points by the unrounded values.", "The absorption of a small sphere of it in water has no strong, clear peak between 0.5 and 5 eV, but rises to 74 μm² per μm³ by 5 eV. The sphere's plasmon needs ε₁ near −3.5 and a small ε₂.", "From 0.34 eV to 1.52 eV, ε₁ is negative for one polarisation and positive for another. But to count as hyperbolic it has to be larger in size than ε₂ in both, and no such range is 0.05 eV wide. Within that stretch it comes nearest at 0.67 eV, where ε is −21 + 59i across c and 21 + 60i along c."]}, "run_times": {"this_property": ["r²SCAN single point with independent-particle optics (24 atoms, 180 k-points, 90-point k-mesh for the optics, 295 bands, k·p interpolation between the k-points): 2.0 min on 16 vCPUs (Intel Xeon)."]}}